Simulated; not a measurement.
{"title": "Selective deposition: binding and first reactions of Hf(NEtMe)₄ [tetrakis(ethylmethylamido)hafnium] on amorphous HfO₂ with 6.7 F per nm²", "notation": "A star marks what is bound to the surface. NEtMe is ethylmethylamido.", "series": [{"series": "Selective deposition: Hf(NEtMe)₄ [tetrakis(ethylmethylamido)hafnium] on each surface", "what_changes": "the surface"}, {"series": "Selective deposition: each precursor on amorphous HfO₂ with 6.7 F per nm²", "what_changes": "the precursor"}], "method": {"slab": "The slab was cut from a glass that the learned potential PET-MAD-S 1.6 quenched from the melt, and that r²SCAN+rVV10 relaxed to zero stress. Its lower part is held, and carries three split water molecules. That potential placed the water, and annealed the slab, and r²SCAN+rVV10 then chose among several forms. The top's F atoms took the places of the hydroxyls from four split water molecules. For this record DFT relaxed all but the 49 held atoms of the slab's 97 (Hf₂₈H₆O₅₅F₈), in a periodic cell of 11.05 by 10.82 Å at 92° (1.19 nm²) that is 35 Å high.", "dft": "Plane-wave PAW DFT, with a cutoff of 570 eV (around which the plane waves fade out), the Γ point alone, Gaussian smearing of 0.01 eV and a dipole correction. Each gas is one molecule in a box, at the same cutoff. Structures were converged on r²SCAN+rVV10's own forces, to 0.03 eV/Å unless a doubt says otherwise, by our optimiser, in which a learned potential only chooses the next point. Each energy is then a single point with a search for lower electronic states, magnetic ones included. The values in HSE06-D3(BJ), optB88-vdW, rev-vdW-DF2 and ωB97M-V are such single points on r²SCAN+rVV10's structures, and not those methods' own minima or saddles.", "search_for_poses": "Poses of the whole molecule were proposed by the learned potential PET-MAD-S 1.6.0 and another learned potential, from 240 starts and by brief heating. DFT relaxed 7 of the lowest. The bound state is the lowest that stayed whole, of those and of the reactions' own starts, and a lower one may exist.", "search_for_reactions": "The sorts of reaction were chosen by rule, from the molecule's groups and the face's sites. Each was searched with the potential PET-MAD (PET-MAD-S 1.6, learned from r²SCAN without spin), with D3(BJ) added, from many docked starts at a few sites of each kind and from the lowest poses, by climbing from half-made bonds and by driving them. A second search with a learned potential proposed further paths. DFT followed the likeliest paths of the likeliest sorts, going by their tops and by how firmly their products are held. A product is its own path's, and a lower one may lie at another site. A saddle has a negative curvature in DFT, and was followed down on both sides. No barrier was searched for between the gas, the bound state and a path's own start. A lower path, or another reaction altogether, may exist.", "warnings": "The optimiser's points go through the program's interface for dynamics, which can warn of a trajectory's energy whenever the search jumps to an unrelated structure. A real change of electronic state at a given structure shows against its single point, and is then listed as a doubt.", "states": "All of these are r²SCAN+rVV10's, unless a key names another method. An atom's number is its place in the cell, and a bonded neighbour is any atom within about 1.3 times the sum of the covalent radii, which at a saddle can be a mere contact. Energies count from the surface before the step, with any arriving gas far away. An imaginary wavenumber is from DFT's curvature along a direction that the optimiser's model gave, so its size is a lower limit. A slab's gap and edges are those of the whole thin slab at its k-points, surface states and underside included, so they aren't the material's own. Where a molecule has no bound empty level, its LUMO is a state of its box. The dipole is the whole cell's, and is positive where its positive end is on top. Lists of vibrations hold the other atoms still, and so can give a smaller imaginary one. Positions are those of the molecule and the atoms that hold it, with the vacuum along +z."}, "known_errors": ["This method's transition states missed our check against measurements: r²SCAN+rVV10 put 18 of 19, mostly of small molecules on silicon and metals, lower against the gas than experiments do, and was off by 0.38 eV on average (76% of their mean size, or 3.7 decades in a rate at 250 °C), and rev-vdW-DF2 by 0.30 eV (59%). A second check judged r²SCAN+rVV10's mean errors by pass marks that we fixed beforehand. Its measurements are mostly of small molecules, and its desorptions mostly of weakly bound ones, near 200 K. The 55 free-energy barriers to desorption from metals were 22% off, mostly too high, which passes, but is no better than guessing one value for all (rev-vdW-DF2 was 30% off, mostly too low, and misses). Without Au and Ag r²SCAN+rVV10's error is 32%, which would miss. The 31 on bare oxides and graphite were 18% off, which passes (rev-vdW-DF2 was 29% off, and misses). The 20 prefactors of desorption were 1.5 decades off, mostly too high, which only just passes, but is no better than guessing one value for all. The 16 free-energy barriers to a first reaction on metals were 26% off, mostly too low, which misses (rev-vdW-DF2 was 26% off, mostly too low, and misses). The 14 free-energy barriers to a layer's decomposition on metals were 51% off, mostly too high, which misses, and is no better than guessing one value for all (rev-vdW-DF2 was 50% off, and misses). The worst was four times too high, in a perfect layer that left its fragments no free site, and 3 more layers gave no value. The 10 chances that a precursor reacts at a collision were 4.2 decades off, too high in 8, which misses, and is no better than guessing one value for all (rev-vdW-DF2 was 4.0 decades off, too high in 8, and misses). About half of those references are our estimates from the dose that saturates a face, whereas the calculation is for its best site. The 12 chances that H₂ or CH₄ reacts at a collision with a metal were 1.6 decades off, too high in 12, which passes (rev-vdW-DF2 was 1.0 decades off, too high in 10, and passes). The 43 full layers' densities were 27% off, which misses. On metals the outcome was right for 42 of 43 molecules that react on heating, and 18 of 27 that leave whole, which misses. Another 5 of its slowest cases hadn't ended. No rate was checked for a precursor of Mo, Ru or Hf, on a native oxide, or for any precursor on a layer.", "In r²SCAN+rVV10, 39 bound states moved by 0.02 eV on average (1% of the binding), and by 0.2 eV at most. The tops of 34 fastest reactions moved by 0.11 eV (11% of the barrier): four were lower by 0.1 to 0.5 eV, and three were higher, the worst by 0.8 and 1.2 eV. Once a slower reaction's top fell by 0.5 eV, which made it the fastest. Both searches share their potentials and their rules for sites, so they can miss the same path.", "Outside the rates, energies are electronic ones, extrapolated to no smearing, with no zero-point, thermal or entropy terms and no spin–orbit coupling. They hold for this slab and coverage, and the slab's size wasn't varied for this case.", "The face is one ideal slab, without steps, defects or impurities other than any that its description names, and it carries one such molecule in each cell.", "These are calculated steps on ideal slabs, and no forecast of whether or where a film grows, even where the methods agree. A rule that we built on such steps called 22 of 50 published cases of selective deposition rightly (44%), where always saying “no selectivity” gets 25.", "The fluorinated HfO₂ slab isn't in its lowest form. The values here count from the slab as it was prepared, unless they say otherwise."], "doubts": ["This is one patch of 1.2 nm² of one glass, whose sites differ from each other and from other patches'.", "Some of these results are doubtful; see the notes after them."], "binding": {"value": {"quantity": "adsorption energy, which is negative where it binds. With its sign turned it's the barrier to desorption, if none lies in the way of adsorption", "eV": {"r²SCAN+rVV10": -2.87, "HSE06-D3(BJ)": -2.94, "optB88-vdW": -2.77, "rev-vdW-DF2": -2.22, "ωB97M-V": -3.03}, "agreement": "The slab's 5 methods with dispersion agree on the sign, and span 0.81 eV, or 28% of r²SCAN+rVV10's value."}, "relaxed_poses_above_the_lowest_in_r²SCAN+rVV10_eV": "0.00, 0.15, 0.17, 0.50, 0.62, 0.75, 0.83. These are the relaxations' own energies, before any search for a lower magnetic state.", "held_by": "1 bond between its Hf and the face's F and 2 bonds between its N and the face's Hf", "shortest_distances_Å": {"its Hf to the face's F": 2.26, "its N to the face's Hf": 2.37}, "its_most_stretched_bond": "Hf–N, by 10%", "states": {"the surface alone": {"bonded_neighbours_Å": {"Hf74": "O51 1.96, O66 2.03, O58 2.03, F82 2.16, F72 2.18, F95 2.25, F77 2.43", "F77": "Hf73 2.05, Hf74 2.43"}, "bader_charges_e": {"Hf74": 2.78, "F77": -0.78}, "gap_eV": {"r²SCAN+rVV10": 4.34, "HSE06-D3(BJ)": 5.45}, "band_edges_from_the_vacuum_eV": {"r²SCAN+rVV10": {"highest_filled": -7.09, "lowest_empty": -2.74}, "HSE06-D3(BJ)": {"highest_filled": -7.78, "lowest_empty": -2.34}}, "dipole_e_Å": -0.4}, "the free molecule": {"bonded_neighbours_Å": {"Hf98": "N113 2.03, N101 2.04, N137 2.05, N125 2.05", "N113": "C112 1.45, C114 1.45, Hf98 2.03"}, "bader_charges_e": {"Hf98": 2.41, "N113": -1.27}, "homo_lumo_gap_eV": {"r²SCAN+rVV10": 4.31, "HSE06-D3(BJ)": 4.77}}, "the bound molecule": {"bonded_neighbours_Å": {"Hf74": "O51 2.02, O66 2.04, O58 2.05, F72 2.20, F82 2.23, F95 2.29, N113 2.37", "F77": "Hf73 2.08, Hf98 2.26", "Hf98": "N125 2.03, N137 2.05, N101 2.09, N113 2.23, F77 2.26, C112 2.69, C100 2.83", "N113": "C114 1.48, C112 1.49, Hf98 2.23, Hf74 2.37"}, "bader_charges_e": {"Hf74": 2.76, "F77": -0.8, "Hf98": 2.45, "N113": -1.26, "sum over the atoms from the gas": 0.19}, "gap_eV": {"r²SCAN+rVV10": 3.52, "HSE06-D3(BJ)": 4.53}, "dipole_e_Å": 0.44}}, "vibrations": {"method": "r²SCAN+rVV10, harmonic, with imaginary wavenumbers written as negative", "moving_atoms": "C12H32FHfN4", "zero_point_energy_less_the_reactants_eV": 0.19, "wavenumbers_per_cm": [3146, 3137, 3132, 3131, 3117, 3112, 3104, 3101, 3098, 3094, 3092, 3087, 3084, 3080, 3068, 3045, 3038, 3036, 3031, 3028, 3026, 3019, 3009, 3005, 2992, 2971, 2948, 2942, 2923, 2899, 2866, 2764, 1517, 1513, 1508, 1506, 1503, 1500, 1498, 1496, 1493, 1491, 1488, 1487, 1480, 1480, 1477, 1475, 1471, 1468, 1465, 1459, 1442, 1441, 1437, 1432, 1409, 1394, 1391, 1389, 1387, 1377, 1373, 1368, 1354, 1334, 1325, 1321, 1237, 1229, 1201, 1190, 1173, 1154, 1150, 1135, 1132, 1130, 1127, 1124, 1104, 1101, 1096, 1094, 1068, 1062, 1061, 1049, 1000, 987, 983, 983, 898, 892, 831, 828, 819, 805, 802, 782, 583, 577, 564, 549, 464, 442, 429, 423, 416, 387, 365, 345, 338, 324, 321, 314, 308, 302, 294, 289, 267, 257, 252, 241, 236, 226, 214, 212, 202, 198, 192, 189, 184, 164, 157, 142, 138, 133, 120, 115, 96, 91, 80, 67, 60, 58, 46, 43, 42, 34]}, "positions_Å": "O51 3.79 2.77 14.58; O58 4.44 0.16 14.57; O66 6.45 1.88 15.17; F72 5.15 3.64 16.70; Hf73 7.88 0.27 15.25; Hf74 4.61 1.61 16.02; F77 6.47 -0.29 16.68; F82 3.23 -0.05 16.58; F95 2.78 2.66 16.90; Hf98 7.20 0.57 18.65; C99 9.19 3.85 18.16; C100 8.27 2.88 17.43; N101 8.66 1.44 17.43; C102 10.10 1.25 17.61; H103 9.40 3.54 19.18; H104 10.15 3.96 17.64; H105 8.72 4.83 18.19; H106 8.15 3.23 16.40; H107 7.25 2.97 17.84; H108 10.35 0.20 17.55; H109 10.68 1.75 16.82; H110 10.45 1.65 18.57; C111 3.15 0.05 19.43; C112 4.58 0.00 18.90; N113 5.11 1.26 18.31; C114 4.77 2.39 19.21; H115 2.48 0.47 18.68; H116 3.07 0.64 20.34; H117 2.82 -0.96 19.66; H118 5.22 -0.30 19.77; H119 4.65 -0.80 18.16; H120 3.73 2.71 19.07; H121 5.40 3.25 19.01; H122 4.91 2.11 20.26; C123 6.99 -3.48 19.72; C124 7.37 -2.61 18.53; N125 7.91 -1.31 18.89; C126 9.22 -1.41 19.53; H127 6.22 -2.98 20.32; H128 7.85 -3.67 20.37; H129 6.59 -4.44 19.40; H130 8.13 -3.15 17.93; H131 6.50 -2.45 17.88; H132 9.61 -0.42 19.77; H133 9.94 -1.91 18.88; H134 9.18 -1.96 20.48; C135 8.81 3.04 21.74; C136 7.54 2.66 20.98; N137 7.49 1.27 20.55; C138 7.49 0.37 21.70; H139 8.86 4.12 21.88; H140 9.70 2.73 21.19; H141 8.84 2.57 22.72; H142 7.45 3.31 20.10; H143 6.67 2.89 21.61; H144 6.71 0.67 22.42; H145 8.44 0.38 22.24; H146 7.29 -0.65 21.39"}, "reactions": [{"sort": "a swap of its NEtMe for the face's F", "equation": "F* + Hf(NEtMe)₄ → NEtMe* + HfF(NEtMe)₃", "reacting_bonds": {"where_the_path's_search_began": "in place of a F atom bonded to one Hf", "bonds_to_form": ["Hf98–F97", "N101–Hf55"], "bonds_to_break": ["Hf98–N101"], "bonds_free_to_break_or_stay": ["F97–Hf55"]}, "outcome": "One saddle was found on the path.", "doubts": ["Some of these results are doubtful; see the notes after them."], "values": [{"quantity": "barrier, from the bound molecule to the highest saddle", "eV": {"r²SCAN+rVV10": 0.57, "HSE06-D3(BJ)": 0.77, "optB88-vdW": 0.63, "rev-vdW-DF2": 0.59, "ωB97M-V": 0.59}, "agreement": "The slab's 5 methods with dispersion span 0.20 eV, or 35% of r²SCAN+rVV10's value."}, {"quantity": "energy of the highest saddle, from the reactants apart", "eV": {"r²SCAN+rVV10": -2.3, "HSE06-D3(BJ)": -2.18, "optB88-vdW": -2.14, "rev-vdW-DF2": -1.63, "ωB97M-V": -2.44}, "agreement": "The slab's 5 methods with dispersion agree on the sign, and span 0.81 eV, or 35% of r²SCAN+rVV10's value."}, {"quantity": "reaction energy with all the products on the surface, from the reactants apart", "eV": {"r²SCAN+rVV10": -2.54, "HSE06-D3(BJ)": -2.52, "optB88-vdW": -2.44, "rev-vdW-DF2": -1.91, "ωB97M-V": -2.67}, "agreement": "The slab's 5 methods with dispersion agree on the sign, and span 0.76 eV, or 30% of r²SCAN+rVV10's value."}, {"quantity": "reaction energy with the by-product in the gas, from the reactants apart", "eV": {"r²SCAN+rVV10": -0.35, "HSE06-D3(BJ)": -0.35, "optB88-vdW": -0.34, "rev-vdW-DF2": -0.29, "ωB97M-V": -0.33}, "agreement": "The slab's 5 methods with dispersion agree on the sign, and span 0.06 eV, or 17% of r²SCAN+rVV10's value."}, {"quantity": "desorption energy of the by-product, which includes the surface's relaxation afterwards, with no barrier searched for", "eV": {"r²SCAN+rVV10": 2.19, "HSE06-D3(BJ)": 2.17, "optB88-vdW": 2.1, "rev-vdW-DF2": 1.61, "ωB97M-V": 2.33}, "agreement": "The slab's 5 methods with dispersion agree on the sign, and span 0.72 eV, or 33% of r²SCAN+rVV10's value."}], "states": [{"state": "the path's start", "is": "a minimum", "energy_eV": -2.35, "lengths_Å": {"Hf98–F97": 2.19, "N101–Hf55": 2.25, "Hf98–N101": 2.47, "F97–Hf55": 2.11}, "bonded_neighbours_Å": {"Hf55": "O81 1.96, F72 2.10, F94 2.10, F97 2.11, F96 2.11, F70 2.15, N101 2.25", "F97": "Hf55 2.11, Hf98 2.19", "Hf98": "N113 2.03, N137 2.07, N125 2.24, N101 2.47, F97 2.19, F72 2.32, F95 2.44", "N101": "C102 1.47, C100 1.49, Hf55 2.25, Hf98 2.47"}, "bader_charges_e": {"Hf55": 2.76, "F97": -0.78, "Hf98": 2.54, "N101": -1.25, "sum over the atoms from the gas": 0.24}, "gap_eV": {"r²SCAN+rVV10": 3.13, "HSE06-D3(BJ)": 4.13}, "dipole_e_Å": 0.33, "other_bonds_since_the_reactants": "F72–Hf98, Hf74–N125 and F95–Hf98 formed"}, {"state": "the saddle", "is": "a saddle", "energy_eV": -2.3, "lengths_Å": {"Hf98–F97": 2.12, "N101–Hf55": 2.17, "Hf98–N101": 2.89, "F97–Hf55": 2.13}, "angles_deg": {"N101–Hf98–F97": 58, "Hf55–F97–Hf98": 103, "Hf98–N101–Hf55": 81, "F97–Hf55–N101": 72}, "imaginary_wavenumber_per_cm": 53, "bonded_neighbours_Å": {"Hf55": "O81 1.99, F72 2.10, F96 2.10, F94 2.12, F97 2.13, F70 2.14, N101 2.17", "F97": "Hf98 2.12, Hf55 2.13", "Hf98": "N113 2.02, N137 2.06, N125 2.22, F97 2.12, F72 2.28, F95 2.38", "N101": "C102 1.47, C100 1.48, Hf55 2.17"}, "bader_charges_e": {"Hf55": 2.76, "F97": -0.78, "Hf98": 2.54, "N101": -1.24}, "gap_eV": {"r²SCAN+rVV10": 3.25, "HSE06-D3(BJ)": 4.25}, "dipole_e_Å": 0.34, "other_bonds_since_the_reactants": "F72–Hf98, Hf74–N125 and F95–Hf98 formed"}, {"state": "the path's end", "is": "a minimum", "energy_eV": -2.54, "lengths_Å": {"Hf98–F97": 2.07, "N101–Hf55": 2.08, "Hf98–N101": 3.99, "F97–Hf55": 2.17}, "bonded_neighbours_Å": {"Hf55": "O81 2.06, N101 2.08, F96 2.11, F72 2.12, F94 2.14, F70 2.14, F97 2.17", "F97": "Hf98 2.07, Hf55 2.17", "Hf98": "N113 2.02, N137 2.04, N125 2.21, F97 2.07, F72 2.22, F95 2.25", "N101": "C102 1.45, C100 1.46, Hf55 2.08"}, "bader_charges_e": {"Hf55": 2.75, "F97": -0.77, "Hf98": 2.58, "N101": -1.24}, "gap_eV": {"r²SCAN+rVV10": 3.1, "HSE06-D3(BJ)": 4.1}, "dipole_e_Å": 0.35, "other_bonds_since_the_reactants": "F72–Hf98, Hf74–N125 and F95–Hf98 formed, and F72–Hf74 parted"}, {"state": "the surface after the step", "is": "a minimum", "lengths_Å": {"N101–Hf55": 2.01}, "bonded_neighbours_Å": {"Hf55": "O81 1.98, N101 2.01, F72 2.08, F96 2.13, F70 2.15, F94 2.18", "N101": "C100 1.46, C102 1.46, Hf55 2.01"}, "bader_charges_e": {"Hf55": 2.69, "N101": -1.25}, "gap_eV": {"r²SCAN+rVV10": 3.35, "HSE06-D3(BJ)": 4.37}, "band_edges_from_the_vacuum_eV": {"r²SCAN+rVV10": {"highest_filled": -5.4, "lowest_empty": -2.05}, "HSE06-D3(BJ)": {"highest_filled": -6.02, "lowest_empty": -1.66}}, "dipole_e_Å": 0.05}, {"state": "the leaving gas", "is": "a molecule of HfC₉H₂₄N₃F", "lengths_Å": {"Hf98–F97": 1.94}, "bonded_neighbours_Å": {"F97": "Hf98 1.94", "Hf98": "F97 1.94, N137 2.03, N113 2.03, N125 2.03"}, "bader_charges_e": {"F97": -0.75, "Hf98": 2.48}, "homo_lumo_gap_eV": {"r²SCAN+rVV10": 4.74, "HSE06-D3(BJ)": 5.11}}], "vibrations_at_its_top": {"method": "r²SCAN+rVV10, harmonic, with imaginary wavenumbers written as negative", "moving_atoms": "C12H32F3HfN4", "zero_point_energy_less_the_reactants_eV": 0.2, "wavenumbers_per_cm": [3158, 3145, 3115, 3111, 3104, 3104, 3100, 3097, 3096, 3090, 3082, 3081, 3077, 3074, 3055, 3036, 3033, 3028, 3023, 3021, 3018, 3005, 2999, 2992, 2983, 2979, 2940, 2938, 2936, 2924, 2915, 2885, 1519, 1512, 1508, 1505, 1503, 1500, 1497, 1496, 1492, 1487, 1484, 1482, 1481, 1479, 1478, 1474, 1473, 1468, 1463, 1459, 1444, 1438, 1438, 1434, 1408, 1391, 1389, 1387, 1384, 1378, 1374, 1364, 1346, 1336, 1331, 1327, 1231, 1229, 1209, 1197, 1169, 1159, 1154, 1137, 1130, 1129, 1122, 1117, 1099, 1093, 1090, 1089, 1072, 1061, 1057, 1056, 1009, 1003, 986, 983, 892, 881, 851, 850, 807, 806, 794, 790, 575, 568, 561, 514, 501, 458, 441, 429, 416, 407, 400, 400, 376, 367, 363, 355, 336, 324, 318, 308, 307, 302, 298, 295, 283, 275, 264, 257, 251, 243, 240, 238, 234, 212, 201, 198, 191, 187, 181, 166, 157, 150, 138, 132, 122, 113, 101, 98, 91, 88, 70, 61, 53, 42, 27, -47]}, "positions_Å": {"the saddle": "Hf55 4.58 5.72 16.86; F70 6.68 5.37 16.69; F72 4.99 3.67 17.09; Hf74 4.72 1.51 16.03; O81 3.40 5.39 15.29; F94 3.17 7.28 17.02; F95 2.87 2.47 16.95; F96 5.62 7.32 15.96; F97 2.92 4.84 17.86; Hf98 3.80 3.27 18.99; C99 3.90 6.58 21.27; C100 3.86 6.72 19.75; N101 4.87 5.95 18.99; C102 6.21 6.46 19.34; H103 3.75 5.54 21.57; H104 4.83 6.93 21.71; H105 3.09 7.18 21.70; H106 3.98 7.79 19.50; H107 2.87 6.44 19.40; H108 6.99 5.85 18.89; H109 6.34 7.50 18.99; H110 6.38 6.47 20.42; C111 -0.07 2.46 18.05; C112 0.99 1.79 18.91; N113 1.93 2.71 19.52; C114 1.28 3.67 20.40; H115 0.38 3.19 17.37; H116 -0.80 3.02 18.64; H117 -0.62 1.72 17.46; H118 0.50 1.20 19.70; H119 1.54 1.08 18.29; H120 0.58 4.32 19.87; H121 2.02 4.31 20.89; H122 0.72 3.15 21.20; C123 7.25 2.55 18.42; C124 6.33 1.45 18.91; N125 4.93 1.45 18.38; C126 4.30 0.28 19.03; H127 6.89 3.55 18.66; H128 7.40 2.54 17.33; H129 8.21 2.42 18.90; H130 6.77 0.48 18.66; H131 6.27 1.50 20.00; H132 3.23 0.23 18.81; H133 4.44 0.33 20.11; H134 4.75 -0.65 18.66; C135 4.65 1.56 22.84; C136 3.83 2.60 22.06; N137 4.51 3.20 20.92; C138 5.78 3.77 21.33; H139 4.02 1.08 23.58; H140 5.50 2.01 23.36; H141 5.04 0.79 22.17; H142 3.54 3.39 22.77; H143 2.92 2.12 21.70; H144 6.51 3.01 21.63; H145 5.66 4.46 22.18; H146 6.23 4.34 20.51", "the surface after the step": "Hf55 4.65 5.47 16.82; F70 6.80 5.50 16.90; F72 5.23 3.47 16.82; O81 3.31 5.17 15.39; F94 3.18 7.07 17.02; F96 5.52 7.15 15.84; C99 2.13 4.50 19.88; C100 3.03 5.68 19.56; N101 4.21 5.32 18.77; C102 5.16 4.52 19.54; H103 1.81 4.00 18.96; H104 2.63 3.75 20.50; H105 1.24 4.84 20.41; H106 3.36 6.15 20.49; H107 2.47 6.43 19.01; H108 6.10 4.40 19.01; H109 5.38 5.02 20.50; H110 4.78 3.52 19.77"}, "notes_on_the_results": {"doubts": ["At the path's start Hf98–N101 parted already. No saddle was located for that, and one may lie higher.", "In the saddle the molecule comes within 2.1 Å of its periodic image, so the values are those of a crowded layer."]}}], "other_sorts_that_were_searched": [{"sort": "scission of its Hf–NEtMe bond", "equation": "Hf(NEtMe)₄ → Hf(NEtMe)₃* + NEtMe*", "outcome": "In DFT its product fell back, with no barrier."}], "rates": {"about": "Rates are by transition-state theory, from each named method's energies on r²SCAN+rVV10's structures, with a value for each temperature. The spread is the range of the methods' logarithms. rev-vdW-DF2 and optB88-vdW are close kin, so their agreement shows little. Gases are ideal, with their translation, rigid rotation, symmetry number and spin. Calculated vibrations are r²SCAN+rVV10's harmonic ones, of the whole molecule and of the surface's light atoms that it engages. A small imaginary one counts as real, and any under 50 cm⁻¹ is raised to that. Every site is taken to cover 0.2 nm², to match the calculated one, to ignore its neighbours and to trap each molecule that strikes it while it's empty. Desorption follows from that by detailed balance. “At once” marks a constant over kT/h, about 10¹³ s⁻¹, where this theory fails and no spread is given. A reaction's rate is how fast an unreacted site is converted for good, if that were its only reaction. A product can fall back until its by-product leaves, or until a further step uses it up, which is assumed to take a second. Only the time that a site spends unreacted is counted, so a rate can exceed that step's. The rate includes the wait for a molecule, so it can't exceed the collisions, and methods that all reach that limit may still differ on the barrier. Tunnelling, other conformers and a weakly bound molecule's free gliding are left out, so the spread isn't the whole error. These are single steps on an ideal face, and not rates of growth.", "celsius": [150, 250, 350, 450], "gas_pressure_Pa": 10, "log10_collisions_with_a_site_per_second": [4.1, 4.1, 4.0, 4.0], "the_whole_molecule": {"vibrations": "calculated", "entropy_of_adsorption_J_per_mol_K_at_250_C_and_1_bar": -298, "desorption": {"log10_prefactor_per_second_at_250_C": 23.4, "arrhenius_activation_energy_eV_at_250_C": {"r²SCAN+rVV10": 2.69, "rev-vdW-DF2": 2.04, "optB88-vdW": 2.59, "HSE06-D3(BJ)": 2.76, "ωB97M-V": 2.85}, "log10_rate_constant_per_second": {"r²SCAN+rVV10": [-8.6, -2.5, 1.7, 4.6], "rev-vdW-DF2": [-0.9, 3.8, 6.9, 9.2], "optB88-vdW": [-7.4, -1.5, 2.5, 5.3], "HSE06-D3(BJ)": [-9.4, -3.1, 1.1, 4.2], "ωB97M-V": [-10.5, -4.0, 0.4, 3.5], "spread": [9.6, 7.8, 6.5, 5.7]}}, "log10_share_of_sites_taken_if_it_did_not_react": {"r²SCAN+rVV10": [0.0, 0.0, 0.0, -0.7], "rev-vdW-DF2": [0.0, -0.2, -2.9, -5.2], "optB88-vdW": [0.0, 0.0, 0.0, -1.4], "HSE06-D3(BJ)": [0.0, 0.0, 0.0, -0.4], "ωB97M-V": [0.0, 0.0, 0.0, -0.1], "spread": [0.0, 0.2, 2.9, 5.1]}}, "reactions": [{"equation": "F* + Hf(NEtMe)₄ → NEtMe* + HfF(NEtMe)₃", "note": "By r²SCAN+rVV10 at 150 °C its product mostly falls back, so its rate rests on the assumed further step, and would be higher if that is quicker.", "vibrations": "calculated", "over_its_transition_state_from_the_bound_molecule": {"log10_prefactor_per_second_at_250_C": 11.2, "arrhenius_activation_energy_eV_at_250_C": {"r²SCAN+rVV10": 0.57, "rev-vdW-DF2": 0.6, "optB88-vdW": 0.63, "HSE06-D3(BJ)": 0.77, "ωB97M-V": 0.59}, "log10_rate_constant_per_second": {"r²SCAN+rVV10": [4.5, 5.8, 6.6, 7.3], "rev-vdW-DF2": [4.1, 5.5, 6.4, 7.1], "optB88-vdW": [3.7, 5.1, 6.1, 6.8], "HSE06-D3(BJ)": [2.1, 3.9, 5.0, 5.9], "ωB97M-V": [4.2, 5.6, 6.5, 7.1], "spread": [2.4, 1.9, 1.6, 1.4]}}, "log10_reverse_rate_constant_per_second": {"r²SCAN+rVV10": [8.4, 8.9, 9.3, 9.6], "rev-vdW-DF2": [7.9, 8.5, 8.9, 9.2], "optB88-vdW": [7.6, 8.3, 8.8, 9.1], "HSE06-D3(BJ)": [7.1, 7.9, 8.4, 8.8], "ωB97M-V": [8.6, 9.1, 9.4, 9.6], "spread": [1.5, 1.2, 1.0, 0.8]}, "desorption_of_its_by_product": {"log10_prefactor_per_second_at_250_C": 22.3, "arrhenius_activation_energy_eV_at_250_C": {"r²SCAN+rVV10": 2.03, "rev-vdW-DF2": 1.46, "optB88-vdW": 1.95, "HSE06-D3(BJ)": 2.01, "ωB97M-V": 2.18}, "log10_rate_constant_per_second": {"r²SCAN+rVV10": [-1.9, 2.7, 5.9, 8.1], "rev-vdW-DF2": [4.9, 8.3, 10.5, 12.1], "optB88-vdW": [-0.9, 3.5, 6.5, 8.7], "HSE06-D3(BJ)": [-1.7, 2.9, 6.0, 8.2], "ωB97M-V": [-3.6, 1.4, 4.7, 7.1], "spread": [8.5, 6.9, 5.8, 5.0]}}, "log10_rate_of_first_reaching_its_product_per_site_per_second": {"r²SCAN+rVV10": [3.9, 4.0, 4.0, 4.0], "rev-vdW-DF2": [3.8, 4.0, 3.4, 1.9], "optB88-vdW": [3.5, 4.0, 4.0, 4.0], "HSE06-D3(BJ)": [2.1, 3.6, 4.0, 4.0], "ωB97M-V": [3.9, 4.0, 4.0, 4.0], "spread": [1.8, 0.4, 0.6, 2.1]}, "log10_rate_per_site_per_second": {"r²SCAN+rVV10": [-3.9, -0.5, 3.1, 3.9], "rev-vdW-DF2": [1.2, 4.0, 3.4, 1.9], "optB88-vdW": [-3.9, 0.4, 3.6, 3.9], "HSE06-D3(BJ)": [-5.0, -1.1, 2.6, 3.9], "ωB97M-V": [-4.3, -2.1, 1.8, 3.9], "spread": [6.2, 6.1, 1.8, 2.0]}}]}, "notes_on_the_results": {"doubts": ["The bound molecule comes within 3.0 Å of its periodic image, so its energy includes that contact."]}, "run_times": ["placing of the adsorbate's starts, by geometry alone: 11 s on 4 vCPUs (AMD EPYC).", "relaxations with a learned potential, and not DFT, 2 runs (146 atoms): 3 to 60 s each on one shared H100.", "anneals by molecular dynamics, and relaxations with a learned potential, and not DFT, 2 runs (108 to 146 atoms): 35 to 57 s each on one shared H100.", "search for poses with the learned potential PET-MAD-S 1.6.0 and D3 (146 atoms): 1,811 s on 16 vCPUs (Intel Xeon).", "r²SCAN+rVV10 relaxation, with the learned potential PET-MAD choosing the steps, 14 runs (97 to 146 atoms): 45 to 1,121 s each on 16 vCPUs (AMD EPYC, Intel Xeon).", "r²SCAN+rVV10 single point, with a search for lower electronic states, 16 runs (97 to 146 atoms): 104 to 519 s each on 16 vCPUs (AMD EPYC, Intel Xeon).", "r²SCAN+rVV10 relaxation of a molecule in the DFT code, with the learned potential PET-MAD choosing the steps, 2 runs (38 to 49 atoms): 56 to 62 s each on 16 vCPUs (AMD EPYC).", "r²SCAN+rVV10 single point of a molecule in the DFT code, with a search for lower electronic states, 2 runs (38 to 49 atoms): 71 to 91 s each on 16 vCPUs (AMD EPYC).", "search for the step's paths with the learned potential PET-MAD and D3(BJ), 2 runs (146 atoms): 12,627 to 12,666 s each on 16 vCPUs (AMD EPYC, Intel Xeon).", "first guesses at the step's saddles with the learned potential PET-MAD and D3(BJ), 2 runs (146 atoms): 927 to 1,119 s each on 16 vCPUs (AMD EPYC).", "searches for saddles and their ends with a learned potential, and not DFT, 6 runs (146 atoms): 32 to 483 s each on one shared H100.", "turning groups about their bonds, with no energies, 2 runs: 3 s each on 4 vCPUs (AMD EPYC).", "checks of the proposed structures with the learned potential PET-MAD and D3(BJ), 2 runs (146 atoms): 360 to 2,368 s each on 8 vCPUs (AMD EPYC, Intel Xeon).", "r²SCAN+rVV10 search for saddles and their ends in the DFT code, with the learned potential PET-MAD choosing the steps, 2 runs (146 atoms): 945 to 8,316 s each on 32 vCPUs (AMD EPYC).", "rev-vdW-DF2 single point of a molecule in the DFT code, with a search for lower electronic states, 2 runs (38 to 49 atoms): 48 to 100 s each on 16 vCPUs (AMD EPYC, Intel Xeon).", "optB88-vdW single point of a molecule in the DFT code, with a search for lower electronic states, 2 runs (38 to 49 atoms): 68 to 98 s each on 16 vCPUs (Intel Xeon).", "HSE06-D3(BJ) single point of a molecule in the DFT code, with a search for lower electronic states, 2 runs (38 to 49 atoms): 150 to 174 s each on 16 vCPUs (AMD EPYC, Intel Xeon).", "ωB97M-V single point of a molecule in the DFT code, with a search for lower electronic states, 2 runs (38 to 49 atoms): 321 to 350 s each on 16 vCPUs (AMD EPYC, Intel Xeon).", "rev-vdW-DF2 single point, with a search for lower electronic states, 2 runs (97 to 146 atoms): 103 to 223 s each on 16 vCPUs (Intel Xeon).", "optB88-vdW single point, with a search for lower electronic states, 2 runs (97 to 146 atoms): 63 to 287 s each on 16 vCPUs (AMD EPYC, Intel Xeon).", "HSE06-D3(BJ) single point, with a search for lower electronic states (97 atoms): 26 s on one H200.", "ωB97M-V single point, with a search for lower electronic states (97 atoms): 55 s on one H200.", "rev-vdW-DF2 single points on 4 structures in the DFT code, with a search for lower electronic states (146 atoms): 958 s on 16 vCPUs (Intel Xeon).", "optB88-vdW single points on 4 structures in the DFT code, with a search for lower electronic states (146 atoms): 340 s on 16 vCPUs (AMD EPYC).", "HSE06-D3(BJ) single points on 4 structures in the DFT code, with a search for lower electronic states (146 atoms): 2,442 s on 16 vCPUs (AMD EPYC).", "ωB97M-V single points on 4 structures in the DFT code, with a search for lower electronic states (146 atoms): 15,561 s on 16 vCPUs (Intel Xeon).", "r²SCAN+rVV10 force constants by finite differences in the DFT code, 18 runs (38 to 146 atoms): 145 to 6,629 s each on 16 vCPUs (AMD EPYC, Intel Xeon).", "HSE06-D3(BJ) single point, with a search for lower electronic states (146 atoms): 1,859 s on 16 vCPUs (Intel Xeon).", "ωB97M-V single point, with a search for lower electronic states (146 atoms): 4,019 s on 16 vCPUs (Intel Xeon).", "r²SCAN+rVV10 force constants by finite differences in the DFT code (97 atoms): 666 s on 32 vCPUs (Intel Xeon)."]}